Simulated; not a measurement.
{"formula": "BaGe2P2", "space_group": "P4_2mc", "property": "self-trapping of a carrier as a small polaron", "of": {"carrier": "hole"}, "method": {"name": "r²SCAN supercell at one k-point, searched from several distortions in PBEsol, with the carrier's self-interaction avoided by taking its energy from an orbital of the distorted, neutral cell and its forces from a run with a twentieth of it", "program": "VASP 6.6.1, with our DFT code for the permittivities", "known_error": "In 34 cases in oxides and halides, of which only three were free holes, it agreed with measurement on whether a carrier traps itself."}, "notes": ["A starting distortion around a single atom was calculated for P and Ge, and for no other element.", "Only a few of the crystal's bonds and sites were distorted, so a trap elsewhere isn't ruled out."], "values": {"trapping_energy_eV": 0.0}, "structure": {"cell": {"a": 7.66, "c": 8.54}, "sites": [["Ba", "2a", 0, 0, 0], ["Ba", "2c", 0, 0.5, 0.0287], ["Ge", "4e", 0.1666, 0.5, 0.6174], ["Ge", "4e", 0.3321, 0.5, 0.369], ["P", "8f", 0.2349, 0.2503, 0.7588]], "relaxed_in": "r²SCAN", "starting_structure": "a measured one from the Crystallography Open Database"}, "ground_state": {"method": "r²SCAN", "program": "our DFT code", "energy_above_hull_meV_per_atom": 0, "magnetic_order": "none"}, "notes_on_the_results": {"notes": ["The supercell has 60 atoms, and its images lie 10.8 Å apart. In that cell, at one mean-value k-point, away from Γ, VASP relaxed six starting distortions with PBEsol, in which none bound the hole, and then the likeliest of them with r²SCAN. In r²SCAN, at that k-point, the undistorted cell's highest filled orbital is 83% on P, 9% on Ba and 8% on Ge, counting only what lies within spheres about the atoms.", "No self-trapped hole was found. From the likeliest starting structure it spread too far to count as localised in both functionals, even when the forces that it exerts on the atoms were artificially increased. So the trapping energy is given as 0. A large polaron, wider than the cell, isn't ruled out.", "The remaining notes are on the crystal's structure and ground state.", "At its size, the gap in r²SCAN is typically 20 to 40% too narrow, by our tests, and can be under half the real one."]}, "run_times": {"this_property": ["Our DFT code, r²SCAN single point (20 atoms, 3×3×3 k-mesh): 14 s on 4 vCPUs (AMD EPYC).", "Our DFT code, r²SCAN DFPT Γ-point phonons, permittivity and Born charges with their ground state (20 atoms, 48 k-points, 192-point k-mesh for the density and further k-points of its own for the field's response): 12 min on 4 vCPUs (Intel Xeon 6975P-C).", "pydefect, finite-size charge corrections: 3 s on 4 vCPUs (Intel Xeon)."]}}